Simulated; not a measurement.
{"formula": "LaNiZn2", "space_group": "Cmcm", "property": "relaxed structure and formation energy", "method": {"name": "r²SCAN", "program": "dft", "known_error": "On alloys and other crystals with few anions or none in our tests, it missed measured formation enthalpies by 0.05 eV per atom and volumes by 1.5% on average. Its competing phases and elements may have used one too. Put on one zero, their energies agreed within 0.13 meV per atom in nine of ten, but about one magnetic run in fifty ended in another state."}, "notes": ["A learned potential took the relaxation's first steps, and DFT finished it. No distortion of lower symmetry was looked for, except any that an order of spins or orbitals brings, so the crystal may be unstable against one.", "The hull is built from a list of measured and predicted phases of these elements, in the same method. Most of those were relaxed by a learned potential and then loosely by DFT, which in a few left the potential's cell as it was.", "In our tests the cohesive energies of 22 transition metals missed by 0.4 eV per atom on average, and a compound carries its elements' errors in proportion.", "The states at the Fermi level are averaged over about 0.1 eV.", "The formation energy is relative to double hcp La, ferromagnetic fcc Ni and hcp Zn.", "Our list of phases has no other structure of this formula, so none was compared."], "structure": {"cell": {"a": 4.111, "b": 9.721, "c": 7.359}, "sites": [["La", "4c", 0, 0.0532, 0.25], ["Ni", "4c", 0, 0.7859, 0.25], ["Zn", "8f", 0, 0.3361, 0.0548]], "relaxed_in": "r²SCAN", "before_relaxation": {"source": "a calculated one from the Open Quantum Materials Database", "space_group": "Cmcm", "cell": {"a": 4.073, "b": 9.732, "c": 7.554}, "sites": [["La", "4c", 0, 0.0578, 0.25], ["Ni", "4c", 0, 0.7835, 0.25], ["Zn", "8f", 0, 0.3414, 0.0523]]}}, "values": {"formation_energy_eV_per_atom": -0.406, "energy_above_hull_meV_per_atom": 0, "cohesive_energy_eV_per_atom": 3.29, "band_gap_eV": 0.0, "states_at_fermi_level_per_eV_per_atom": 0.42, "unenhanced_sommerfeld_coefficient_mJ_per_K2_per_mol_of_atoms": 1.0, "density_g_per_cm3": 7.42, "volume_Å3_per_atom": 18.38, "magnetic_order": "none", "dimensions_of_bonding": 3, "is_polar": false, "nearest_neighbours_Å": {"Ni–Zn": 2.54, "La–Ni": 2.6}, "neighbours": {"La": "3 Ni (1 at 2.60 and 2 at 3.06 Å), 10 Zn (2 at 3.10, 4 at 3.23 and 4 at 3.28 Å) and 2 La at 3.82 Å", "Ni": "6 Zn (2 at 2.54 and 4 at 2.55 Å) and 3 La (1 at 2.60 and 2 at 3.06 Å)", "Zn": "3 Ni (1 at 2.54 and 2 at 2.55 Å), 4 Zn (2 at 2.77, 1 at 2.87 and 1 at 3.29 Å) and 5 La (1 at 3.10, 2 at 3.23 and 2 at 3.28 Å)"}, "lowest_mixture_of_other_formulas": [{"formula": "LaZn2", "space_group": "Imma", "share_of_atoms": 0.5, "formation_energy_eV_per_atom": -0.4, "structure_is_from": "the Materials Project"}, {"formula": "LaNi3Zn2", "space_group": "P6/mmm", "share_of_atoms": 0.5, "formation_energy_eV_per_atom": -0.365, "structure_is_by_analogy": true}], "energy_above_that_mixture_meV_per_atom": -24}, "notes_on_the_results": {"notes": ["The relaxed crystal is itself among the listed phases, one built by analogy with a form of LaMg₂Ni.", "No lower state came from starting with parallel or opposed spins."]}, "run_times": {"relaxation_and_ground_state": ["The learned potential PET-OMat, first guess at the structure, which DFT may not use (8 atoms): 10 s on 4 vCPUs (AMD EPYC).", "r²SCAN single point, 8 runs (8 atoms): from 9 s (300 k-points, light settings) to 29 s (240 k-points, spin-polarised, light settings) on 4 vCPUs (AMD EPYC), summing to 2.4 min.", "r²SCAN single point, 4 runs (16 atoms, spin-polarised, light settings): from 11 s (120 k-points) to 13 s (150 k-points) on 16 vCPUs (AMD EPYC), summing to 50 s.", "r²SCAN relaxation (8 atoms, 320 k-points, 6 steps): 15 s on 16 vCPUs (AMD EPYC).", "r²SCAN single point with band energies (8 atoms, 288 k-points, bands at 286 k-points): 11 s on 16 vCPUs (AMD EPYC).", "Together these used 30 vCPU-minutes."]}}